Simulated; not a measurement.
{"formula": "C3H7NO", "space_group": "P-1", "property": "relaxed structure and formation energy", "method": {"name": "r²SCAN+rVV10", "program": "dft", "known_error": "On molecular and organic crystals with hydrogen in our tests, none with a Hubbard U, it put 14 formation energies 0.1 eV per atom below their measured enthalpies, and made volumes 5% too small, on average. Its competing phases and elements may have used any of our builds. Put on one zero, their energies agreed within 0.13 meV per atom in nine of ten, but about one magnetic run in fifty ended in another state."}, "notes": ["The hull is built from a list of measured and predicted phases of these elements, in the same method. Most of those were relaxed by a learned potential and then loosely by DFT, which in a few left the potential's cell as it was.", "The formation energy leaves out zero-point energy, which matters with so much hydrogen.", "The cohesive energy is relative to free atoms, and not to free molecules.", "An organic compound can lie far above the hull and still keep, since its bonds change only over high barriers.", "The groups are judged by their atoms' distances, and leave out bonds to metals.", "A label such as C1 counts that element's sites, in the structure's order.", "The formation energy is relative to graphite, H₂ molecules, O₂ molecules and N₂ molecules.", "In a crystal of molecules, the gap in r²SCAN+rVV10 was typically 35 to 45% narrower than by G₀W₀ in our tests."], "structure": {"cell": {"a": 5.857, "b": 6.726, "c": 10.213, "alpha": 76.77, "beta": 87.73, "gamma": 75.94}, "sites": [["C", "2i", 0.1245, 0.2665, 0.3593], ["C", "2i", 0.1504, 0.1656, 0.6045], ["C", "2i", 0.2352, 0.6823, 0.5127], ["C", "2i", 0.2927, 0.8323, 0.9189], ["C", "2i", 0.3173, 0.3273, 0.9785], ["C", "2i", 0.3544, 0.7808, 0.1637], ["H", "2i", -0.001, 0.3368, 0.2741], ["H", "2i", 0.0742, 0.0433, 0.6663], ["H", "2i", 0.1419, 0.2869, 0.6613], ["H", "2i", 0.1466, 0.7552, 0.9367], ["H", "2i", 0.2003, 0.7141, 0.18], ["H", "2i", 0.2225, 1.0025, 0.9026], ["H", "2i", 0.2708, 0.3419, 0.0821], ["H", "2i", 0.284, 0.5545, 0.4596], ["H", "2i", 0.3061, 0.8139, 0.4591], ["H", "2i", 0.3014, 0.947, 0.168], ["H", "2i", 0.3131, 0.6294, 0.6136], ["H", "2i", 0.3327, 0.0965, 0.5843], ["H", "2i", 0.3879, 0.7968, 0.8298], ["H", "2i", 0.4874, 0.6987, 0.2415], ["O", "2i", 0.1695, 0.3844, 0.8862], ["O", "2i", 0.3384, 0.2118, 0.3432], ["N", "2i", 0.0183, 0.2514, 0.479], ["N", "2i", 0.4528, 0.7573, 0.0342]], "relaxed_in": "r²SCAN+rVV10", "before_relaxation": {"source": "a measured one from the Crystallography Open Database", "space_group": "P-1", "cell": {"a": 5.946, "b": 7.004, "c": 10.404, "alpha": 77.24, "beta": 88.13, "gamma": 75.28}, "sites": [["C", "2i", 0.1202, 0.2678, 0.3598], ["C", "2i", 0.1534, 0.1651, 0.5996], ["C", "2i", 0.2319, 0.6798, 0.5127], ["C", "2i", 0.3051, 0.8271, 0.9159], ["C", "2i", 0.3124, 0.3233, 0.9768], ["C", "2i", 0.355, 0.7715, 0.1586], ["H", "2i", 0.0087, 0.329, 0.2864], ["H", "2i", 0.0897, 0.0564, 0.6505], ["H", "2i", 0.1418, 0.2683, 0.6505], ["H", "2i", 0.1841, 0.7561, 0.9253], ["H", "2i", 0.2263, 0.7128, 0.1688], ["H", "2i", 0.2359, 0.9701, 0.903], ["H", "2i", 0.266, 0.3334, 0.0672], ["H", "2i", 0.2694, 0.5729, 0.4657], ["H", "2i", 0.2926, 0.7913, 0.4692], ["H", "2i", 0.3022, 0.9106, 0.1682], ["H", "2i", 0.3027, 0.6256, 0.5984], ["H", "2i", 0.313, 0.1067, 0.584], ["H", "2i", 0.3951, 0.803, 0.8373], ["H", "2i", 0.4634, 0.697, 0.2269], ["O", "2i", 0.1711, 0.3802, 0.8837], ["O", "2i", 0.3303, 0.2117, 0.3427], ["N", "2i", 0.0188, 0.2525, 0.4772], ["N", "2i", 0.4583, 0.7537, 0.032]]}}, "values": {"formation_energy_eV_per_atom": -0.311, "energy_above_hull_meV_per_atom": 136, "cohesive_energy_eV_per_atom": 4.24, "band_gap_eV": 4.65, "gap_is_direct": false, "least_direct_gap_eV": 4.74, "density_g_per_cm3": 1.28, "volume_Å3_per_atom": 7.91, "magnetic_order": "none", "covalent_groups_of_non_metals_per_formula_unit": {"C3H7NO": 1}, "dimensions_of_bonding": 0, "is_polar": false, "nearest_neighbours_Å": {"C–H": 1.09, "C–O": 1.23, "C–N": 1.34}, "neighbours": {"C1 and C5": "1 H at 1.10 Å, 1 O at 1.23 Å and 1 N at 1.34 Å (O–C–N 125°)", "C2, C3, C4 and C6": "3 H at 1.09 to 1.10 Å and 1 N at 1.45 Å", "H1, H2, H3, H4, H5, H6, H7, H8, H9, H10, H11, H12, H13 and H14": "1 C at 1.09 to 1.10 Å", "O1 and O2": "1 C at 1.23 Å", "N1 and N2": "3 C at 1.34 to 1.45 Å"}, "lowest_mixture_of_other_formulas": [{"formula": "NH3·H2O", "space_group": "Pbca", "share_of_atoms": 0.583, "formation_energy_eV_per_atom": -0.675}, {"formula": "CH4", "space_group": "I-43m", "share_of_atoms": 0.208, "formation_energy_eV_per_atom": -0.258, "structure_is_from": "the Materials Project"}, {"formula": "C", "share_of_atoms": 0.208}], "energy_above_that_mixture_meV_per_atom": 136}, "measured": ["Measured at 90 K: a = 5.946 Å, b = 7.004 Å, c = 10.404 Å, α = 77.24°, β = 88.13° and γ = 75.28° (Borrmann et al., Journal of the Chemical Society, Perkin Transactions 2, 2000; COD 7203856). The relaxed volume is 7.0% smaller. In the measured cell, the relaxed fractional coordinates put every atom but H within 0.10 Å of its measured place, and every H within 0.26 Å. A measured place of H is often rough, above all where it was found with X-rays, which hardly see H and put it too near the atom that it is bonded to."], "notes_on_the_results": {"notes": ["DFT reaches this structure both by itself and after a learned potential has taken the relaxation's first steps. No distortion of lower symmetry was looked for, except any that an order of spins or orbitals brings, so the crystal may be unstable against one.", "Its volume ends 7% smaller than in the measured structure from which it began. The calculation leaves out thermal and zero-point expansion.", "The strongest bonds, judged by their lengths, form separate C₃H₇ON groups, and the shortest contact between those is H–O at 2.24 Å. Between atoms other than H it is C–O at 3.23 Å.", "No other structure of this formula was found to lie lower.", "No moments survive from a start with parallel spins.", "The band gap is indirect, from the zone-boundary point k = (0, 0, 0.5) to the zone-boundary point k = (0.5, 0.5, 0.5). The least direct gap lies at Γ. Here k is in the reciprocal axes of the conventional cell."]}, "run_times": {"relaxation_and_ground_state": ["The learned potential PET-MAD, first guess at the structure, which DFT may not use (48 atoms): 38 s on 4 vCPUs (AMD EPYC).", "r²SCAN+rVV10 single point, 2 runs (48 atoms, 24 k-points, spin-polarised): 10 to 12 s each on 16 vCPUs (AMD EPYC).", "r²SCAN+rVV10 relaxation, 5 runs (48 atoms): from 9 s (24 k-points, 2 steps) to 46 s (120 k-points, 2 steps) on 16 vCPUs, summing to 1.8 min.", "r²SCAN+rVV10 single point with band energies, 2 runs (48 atoms, 24 k-points): 9 s (bands at 30 k-points) and 14 s (bands at 108 k-points) on 16 vCPUs (AMD EPYC).", "Together these used 43 vCPU-minutes."]}}